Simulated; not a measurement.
{"formula": "CmIn", "space_group": "P4/mmm", "property": "electric field gradients and quadrupole couplings", "method": {"name": "r²SCAN", "program": "dft", "known_error": "In our tests on 74 crystals, none a known magnet or with a U, 83 quadrupole couplings lay typically 10% from the measured ones, but small ones can be far off, and in four salts with nearly degenerate d orbitals Fe's Mössbauer splittings were mostly 1.6 to 3 times too large."}, "notes": ["The gradients are for atoms at rest. Vzz is the tensor's principal value of largest size. A coupling is the size of eQVzz/h, for the isotope's tabulated quadrupole moment Q (Stone, IAEA, INDC(NDS)-0833, 2021).", "Spin–orbit coupling is left out, which can move the gradients at and beside Cm and In. In our tests it moved some heavy elements' by next to nothing, and Bi's in Bi₂Se₃ by over half.", "The gradients are those of the magnetic state, whose order, uneven filling of the orbitals or slight distortion can give a site a gradient or an asymmetry that the structure's symmetry forbids. Where it makes a site's atoms differ, the largest is given. An NQR line leaves out the hyperfine field of that order, which would split it.", "The remaining notes are on the crystal's structure and ground state.", "Nearly all the compounds of Cm from which the hull is built are copies of like elements' compounds, so a missing competing phase is likelier than usual.", "r²SCAN can choose the wrong magnetic order in a metal."], "values": {"sites": {"Cm": {"Vzz_1e21_V_per_m2": null}, "In": {"Vzz_1e21_V_per_m2": -15.3, "asymmetry": 0.0, "Vzz_axis": "along c", "isotope": "115In", "quadrupole_coupling_size_MHz": 286, "highest_NQR_line_MHz": 47.7}}}, "structure": {"cell": {"a": 3.443, "c": 4.607}, "sites": [["Cm", "1a", 0, 0, 0], ["In", "1d", 0.5, 0.5, 0.5]], "relaxed_in": "r²SCAN", "starting_structure": "a calculated one, made by putting other elements into a structure from the Materials Project or the Crystallography Open Database, with its cell estimated from like compounds, by learned potentials and a fit to DFT's volumes"}, "ground_state": {"method": "r²SCAN", "program": "dft", "energy_above_hull_meV_per_atom": 0, "magnetic_order": "antiferromagnetic"}, "notes_on_the_results": {"notes": ["In 10²¹ V/m², Vzz comes out as −5.07 (asymmetry 0.00) at Cm. That isn't given as a value, since the f shell may be partly filled, and this calculation can't be relied on for which of its orbitals are filled.", "By Löwdin's projections, In's p orbital along the axis of Vzz holds 0.85 electrons, and the two across it 0.64 each on average. These counts move charge from anions to cations, so they compare only between sites with like neighbours, and to about 0.03 electron. In our tests such counts followed large changes of a gradient, but not always those of about 10%."]}, "run_times": {"this_property": ["r²SCAN single point with electric field gradients, 2 runs (4 atoms, spin-polarised): 12 s (3,468 k-points) and 51 s (9,216 k-points) on 16 vCPUs.", "r²SCAN single point (4 atoms, 1,960 k-points, spin-polarised): 73 s on 4 vCPUs (Intel Xeon).", "Together these used 22 vCPU-minutes."]}}